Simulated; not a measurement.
{"formula": "Y4CBi2", "space_group": "I4/mmm", "property": "Bader charges", "method": {"name": "r²SCAN+rVV10, with Bader's analysis of the density", "program": "our DFT code", "known_error": "In our tests on over 100 crystals, our DFT code's and VASP's mean charges of an element differed by 0.01 e in the median, and by about 0.3 e at most, in perchlorates, where our DFT code's match a calculation with all the electrons."}, "notes": ["A Bader charge is not an oxidation state: in a salt it's usually smaller, and in an alloy it also counts how the atoms share the space.", "Our own script averages the atoms' charges, and gives any maximum of the density on a bond between two like atoms of a non-metal or metalloid to those atoms.", "Electrons between the atoms, as in an electride, count as an atom's unless the density has a maximum there.", "The values leave out spin–orbit coupling."], "caution": "The crystal's structure or ground state is in some doubt; see the notes after the results.", "values": {"mean_charges_e": {"Y": 1.56, "C": -2.35, "Bi": -1.94}, "mean_basin_volumes_Å3": {"Y": 17.6, "C": 18.2, "Bi": 48.0}}, "structure": {"cell": {"a": 4.815, "c": 15.924}, "sites": [["Y", "4c", 0, 0.5, 0], ["Y", "4e", 0, 0, 0.1554], ["C", "2a", 0, 0, 0], ["Bi", "4e", 0, 0, 0.3561]], "relaxed_in": "r²SCAN+rVV10", "starting_structure": "a calculated one from the Open Quantum Materials Database"}, "ground_state": {"method": "r²SCAN+rVV10", "program": "our DFT code", "energy_above_hull_meV_per_atom": 6, "magnetic_order": "ferromagnetic", "kind_of_order_is_decided_in_this_method": false}, "notes_on_the_results": {"notes": ["The remaining notes are on the crystal's structure and ground state.", "The magnetic order is undecided, since the lowest states are too close to rank with confidence. DFT often gives a metal weak moments that the real one lacks, so this one's may not be real."]}, "run_times": {"this_property": ["Our DFT code, r²SCAN+rVV10 single point with Bader charges (7 atoms, 512 k-points, spin-polarised): 27 s on 16 vCPUs (AMD EPYC)."]}}